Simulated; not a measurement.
{"formula": "RbKSn2Br6", "space_group": "R3", "property": "relaxed structure and formation energy", "method": {"name": "r²SCAN+rVV10", "program": "dft"}, "notes": ["The values with spin–orbit coupling rest on a further run, with no atom moved. All the others leave it out.", "The hull is built from a list of measured and predicted phases of these elements, in the same method. Most of those were relaxed by a learned potential and then loosely by DFT, which in a few left the potential's cell as it was.", "A label such as Sn1 counts that element's sites, in the structure's order.", "The formation energy is relative to bcc Rb, bcc K, grey Sn and solid Br₂.", "Our list of phases has no other structure of this formula, so none was compared.", "The gap of a halide in r²SCAN+rVV10 is typically 25 to 35% too narrow, by our tests.", "With spin–orbit coupling a gap in r²SCAN+rVV10 is usually too narrow, so it needn't be nearer the real one than the gap without."], "caution": "Some of these results are doubtful; see the notes after them.", "values": {"formation_energy_eV_per_atom": -1.284, "energy_above_hull_meV_per_atom": 40, "cohesive_energy_eV_per_atom": 3.04, "band_gap_eV": 2.42, "gap_is_direct": true, "least_direct_gap_eV": 2.42, "density_g_per_cm3": 3.83, "volume_Å3_per_atom": 36.52, "magnetic_order": "none", "formation_energy_with_spin_orbit_eV_per_atom": -1.277, "band_gap_with_spin_orbit_eV": 2.15, "least_direct_gap_with_spin_orbit_eV": 2.17, "dimensions_of_bonding": 3, "is_polar": true, "nearest_neighbours_Å": {"Sn–Br": 2.78, "K–Br": 3.3, "Rb–Br": 3.39}, "neighbours": {"Rb": "6 Br (3 at 3.39 and 3 at 3.61 Å)", "K": "6 Br (3 at 3.30 and 3 at 3.43 Å)", "Sn1": "6 Br (3 at 2.78 and 3 at 3.17 Å)", "Sn2": "6 Br (3 at 2.79 and 3 at 3.17 Å)", "Br1": "2 Sn at 2.79 and 3.17 Å, 1 K at 3.30 Å and 1 Rb at 3.61 Å", "Br2": "2 Sn at 2.78 and 3.17 Å, 1 Rb at 3.39 Å and 1 K at 3.43 Å"}, "lowest_mixture_of_other_formulas": [{"formula": "RbSn2Br5", "space_group": "I4/mcm", "share_of_atoms": 0.8, "formation_energy_eV_per_atom": -1.161, "structure_is_from": "the Materials Project"}, {"formula": "KBr", "space_group": "Fm-3m", "share_of_atoms": 0.2, "formation_energy_eV_per_atom": -1.979, "structure_is_from": "the Materials Project"}], "energy_above_that_mixture_meV_per_atom": 40}, "structure": {"cell": {"a": 8.309, "c": 18.324}, "sites": [["Rb", "3a", 0, 0, 0], ["K", "3a", 0, 0, 0.4858], ["Sn", "3a", 0, 0, 0.2558], ["Sn", "3a", 0, 0, 0.7592], ["Br", "9b", 0.0433, 0.4124, 0.5139], ["Br", "9b", 0.0399, 0.6139, 0.0115]], "relaxed_in": "r²SCAN+rVV10", "before_relaxation": {"source": "a calculated one from the Alexandria database", "space_group": "R3", "cell": {"a": 8.1, "c": 20.518}, "sites": [["Rb", "3a", 0, 0, 0], ["K", "3a", 0, 0, 0.4909], ["Sn", "3a", 0, 0, 0.2768], ["Sn", "3a", 0, 0, 0.779], ["Br", "9b", 0.0069, 0.4058, 0.534], ["Br", "9b", 0.0091, 0.5851, 0.0349]]}}, "notes_on_the_results": {"notes": ["DFT reaches this structure both by itself and after a learned potential has taken the relaxation's first steps. No distortion of lower symmetry was looked for, except any that an order of spins or orbitals brings, so the crystal may be unstable against one.", "The crystal's relaxation moved far from the starting structure.", "Through its 6 Br, each Sn shares corners with 6 Sn (Sn–Br–Sn 143 to 148°). That count leaves out Rb and K.", "No moments survive from a start with parallel spins.", "The band gap is direct, at Γ."], "on_the_method": {"known_error": "On compounds with a large volume per atom in our tests, it missed measured formation enthalpies by 0.06 eV per atom and volumes by 1.7% on average. Its competing phases and elements may have used any of our builds. Put on one zero, their energies agreed within 0.13 meV per atom in nine of ten, but about one magnetic run in fifty ended in another state."}}, "run_times": {"relaxation_and_ground_state": ["The learned potential PET-MAD, first guess at the structure, which DFT may not use (10 atoms): 14 s on 4 vCPUs (Intel Xeon).", "r²SCAN+rVV10 single point, 3 runs (10 atoms, 3×3×3 k-mesh): from 11 s to 26 s (spin-polarised) on 4 vCPUs (Intel Xeon), summing to 60 s.", "r²SCAN+rVV10 relaxation, 4 runs (10 atoms): from 12 s (3×3×3 k-mesh, 2 steps) to 41 s (3×3×3 k-mesh, 10 steps) on 4 vCPUs (Intel Xeon), summing to 98 s.", "r²SCAN+rVV10 relaxation (10 atoms, 5×5×5 k-mesh, 2 steps): 15 s on 16 vCPUs (Intel Xeon).", "r²SCAN+rVV10 single point with band energies (10 atoms, 3×3×3 k-mesh, bands at 46 k-points): 12 s on 16 vCPUs (Intel Xeon).", "r²SCAN+rVV10 single point with band energies, 3 runs (10 atoms, 3×3×3 k-mesh): from 9 s (bands at 4 k-points) to 18 s (bands at 15 k-points) on 4 vCPUs (Intel Xeon), summing to 39 s.", "r²SCAN+rVV10+SOC single point with band energies, 2 runs (10 atoms, 3×3×3 k-mesh): 10 s (bands at 9 k-points) and 21 s (with a search for the band edges over many further k-points) on 16 vCPUs (Intel Xeon).", "Together these used 30 vCPU-minutes."]}}